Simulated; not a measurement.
{"formula": "CoRh2Ir", "space_group": "Pmmm", "property": "plasma frequency and Fermi velocity", "method": {"name": "r²SCAN", "program": "The DFT code and BoltzTraP2 26.3.1", "known_error": "In our tests on 28 metals, its plasma frequencies missed the measured ones by 13% in the median and were mostly too high, most of all in the magnets Fe and FeSn, at 1.7 and 2.6 times the measured."}, "notes": ["BoltzTraP2 interpolated the bands from 2190 irreducible k-points. The sums over the Fermi surface are at 300 K, without spin–orbit coupling. The plasma frequency is Drude's, unscreened. All electrons are taken to have one mean free path λ, which isn't calculated. Correlations that make electrons heavier are left out.", "These are the figures of the magnetic order that is given, and can change much with that order.", "The remaining notes are on the crystal's structure and ground state.", "r²SCAN puts the magnetic metals Cr, Fe and Co too low in energy beside many of their compounds, so one that has been made can seem unstable, most of all where that element is among its competing phases.", "r²SCAN can give a metal moments that are too large, or that the real one lacks, and can choose the wrong order."], "values": {"plasma_frequency_eV": 4.95, "rms_fermi_velocity_1e5_m_per_s": 3.29, "resistivity_times_mean_free_path_1e-16_ohm_m2": 7.47, "lowest_plasma_frequency_eV": 4.03, "highest_plasma_frequency_eV": 6.34, "resistivity_times_mean_free_path_along_best_axis_1e-16_ohm_m2": 5.06, "resistivity_times_mean_free_path_along_worst_axis_1e-16_ohm_m2": 10.1}, "structure": {"cell": {"a": 2.673, "b": 3.766, "c": 5.276}, "sites": [["Co", "1a", 0, 0, 0], ["Rh", "2t", 0.5, 0.5, 0.2447], ["Ir", "1c", 0, 0, 0.5]], "relaxed_in": "r²SCAN", "starting_structure": "a calculated one from the Alexandria database"}, "ground_state": {"method": "r²SCAN", "program": "dft", "energy_above_hull_meV_per_atom": 58, "magnetic_order": "antiferromagnetic"}, "notes_on_the_results": {"notes": ["The plasma frequency is 6.34 eV along a, 4.12 along b and 4.03 along c, with a root mean square of 4.95. On their own k-mesh, these sums have 1.15 states per eV and atom at the Fermi level.", "The resistivity times λ is 5.06 × 10⁻¹⁶ Ω m² along a, 9.49 along b and 10.1 along c, with a harmonic mean of 7.47."]}, "run_times": {"this_property": ["r²SCAN single point with band energies, 12 runs (8 atoms, 2,000 k-points, spin-polarised): from 24 s (bands at 320 k-points) to 82 s (bands at 396 k-points) on 16 vCPUs, summing to 10 min.", "BoltzTraP2, band interpolation and Boltzmann transport, 4 runs (8 atoms): from 11 s (26 bands, 130 irreducible k-points) to 42 s (28 bands, 2,190 irreducible k-points) on 4 vCPUs (AMD EPYC), summing to 85 s.", "Together these used 2.8 vCPU-hours."]}}